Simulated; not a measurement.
{"formula": "YBiTe", "space_group": "I4/mmm", "property": "band gap", "method": {"name": "HSE06, without phonons or spin–orbit coupling, but for the values that name the coupling", "program": "dft", "known_error": "In our tests HSE06 closed several narrow gaps, of up to 0.3 eV, and an optical one of 0.75 eV. A zero can also be false where the real crystal has a lower symmetry."}, "notes": ["The calculation keeps the crystal's symmetry, so it could miss a gap that needs orbitals or charges to order, or atoms to pair."], "caution": "The crystal's structure or ground state is in some doubt; see the notes after the results.", "values": {"band_gap_eV": 0.0, "band_gap_with_spin_orbit_eV": 0.0}, "structure": {"cell": {"a": 4.354, "c": 18.766}, "sites": [["Y", "4e", 0, 0, 0.1435], ["Bi", "4c", 0, 0.5, 0], ["Te", "4e", 0, 0, 0.312]], "relaxed_in": "r²SCAN+rVV10", "starting_structure": "a calculated one from the Alexandria database"}, "ground_state": {"method": "r²SCAN+rVV10", "program": "dft", "energy_above_hull_meV_per_atom": 11, "band_gap_eV": 0.0, "band_gap_with_spin_orbit_eV": 0.0, "magnetic_order": "none"}, "notes_on_the_results": {"notes": ["The valence and conduction bands overlap, by at least 0.31 eV.", "When HSE06 is made self-consistent with spin–orbit coupling, any gap is still under 0.05 eV.", "The remaining notes are on the crystal's structure and ground state.", "The crystal lies 11 meV per atom above another structure of this formula, one from Alexandria in space group P4/nmm."]}, "run_times": {"this_property": ["HSE06 single point with band energies (6 atoms, 72 k-points, bands at 11 k-points): 20 s on 16 vCPUs (AMD EPYC).", "HSE06+SOC single point with band energies (6 atoms, 72 k-points, bands at 5 k-points): 2.3 min on 16 vCPUs (AMD EPYC).", "Together these used 42 vCPU-minutes."]}}